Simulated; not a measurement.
{"material": "Hf0.5Zr0.5O2 with La on 6.25% of the cation sites and Ta on 6.25% of the cation sites, as a (001) film at +2% biaxial strain", "wanted": "its permittivity, stiffness and piezoelectric constants", "series": ["Hf0.5Zr0.5O2 with 2 X on cation sites and 2 Ta on cation sites, in a cell of 32 formula units, as a (001) film at +2% strain: the element X changes", "Hf0.5Zr0.5O2 with 2 La on cation sites and 2 Ta on cation sites, in a cell of 32 formula units, as a (001) film: the strain changes", "Fluorite oxides with 2 La on cation sites and 2 Ta on cation sites, in a cell of 32 formula units, as a (001) film at +2% strain: the host changes"], "method": "Plane-wave PAW DFT in our DFT code, at 0 K, in a neutral periodic cell of 32 formula units, Hf14Zr14La2Ta2O64, with a smooth cutoff centred at 570 eV (510 in HSE06). Structures were searched with the learned potential PET-MAD, and relaxed on the forces of r²SCAN+rVV10. The cations are in one fixed quasi-random arrangement. The search for the tetragonal phase leans against forms in which Hf and Zr lose their eighth bond, so such a form can lie lower. The film is a bulk cell with no surfaces, whose plane is held at this strain from the same composition's stress-free polar phase (positive is tensile). It can stretch and shear out of that plane. The other phases are clamped to that plane, each in the lowest of the orientations that fit it best. One that wasn't found may last in an orientation that fits less well. Values in r²SCAN, PBEsol and LDA are each relaxed again in that functional, on its own lattice. Gaps are between the last filled and the first empty level on four k-points that include Γ, after a search for lower electronic states, and HSE06's are on the r²SCAN+rVV10 structures. Optical permittivities and Born charges are by perturbation theory, on k-points that our DFT code refines. The ions' harmonic response, the stiffness and the Berry phases are by finite differences on the k-point (¼, ¼, ¼).", "definitions": "Permittivities are relative and at fixed strain, stiffnesses are at fixed field, and piezoelectric constants are the proper ones. All are those of one domain, with no part from moving walls, hopping defects or a change of phase. Axes 1, 2 and 3 are x, y and z, which lie along or near each cell's a, b and c. In the polar phase a is the long axis, and c points along the polarisation as counted from the fluorite structure. The tetragonal phase has a cell like the fluorite's, and its fourfold axis is that of its largest shift, which is usually a. d33f is along the normal of the film, with the plane across it clamped. A mean is a third of the trace. Stiffnesses are the slopes of the stress in the strained state, and C13 is that of σ3. The effective polar frequency is that at which one vibration with all the Born charges' strength would give the ions' part of the permittivity. The shifts are means along axis 3, for a field or a strain along it, and linearity is tested only there. Coordinations are Hoppe's effective ones.", "known_errors": ["Mean errors of r²SCAN+rVV10 against measurements at room temperature, with marks that were set beforehand: monoclinic and polar fluorites' static permittivity, 17% on 4 values (mark 25%); bulk yttria-stabilised zirconia's static permittivity, 21% on 4 values (mark 20%) and 44% on 1 change with doping, which misses; doped tetragonal and cubic films' static permittivity, 41% on 6 values (mark 25%), which misses; yttria-stabilised zirconia's optical permittivity, 9% on 1 value (mark 10%).", "For HfO2 and its alloys alone, the sizes were off by these amounts: static permittivity −31 to +145% (8 values).", "For ZrO2 and its alloys alone, the sizes were off by these amounts: static permittivity −11 to +27% (6 values); optical permittivity +9% (1 value).", "Laboratories differ by up to about half on these permittivities. Stiffnesses, piezoelectric constants, strained films and uncompensated vacancies weren't checked against measurements.", "Against denser k-meshes, in one or two doped cells, the semilocal permittivities, stiffnesses and e33 moved by 0.2% at most, and the shears' e by under 2%, but the one k-point splits tetragonal HfO2's two equal principal values by up to 6%.", "In 16 polar cells VASP, along our DFT code's patterns of shifts, differed on average by 2.9% in the ions' part of ε33, 3.7% in e33 and 0.6% in C33.", "In 3 doped hafnias, the standard deviation between two or three quasi-random arrangements was 0 to 2% in the monoclinic phase's mean static permittivity, 1 to 5% in the polar one's, 18 to 39% in the tetragonal one's and 7 to 43% in e33.", "In 5 doped zirconias, the standard deviation between two or three quasi-random arrangements was 0 to 1% in the monoclinic phase's mean static permittivity, 1 to 10% in the polar one's, 2 to 7% in the tetragonal one's and 3 to 32% in e33."], "doubts": ["Some of these results are doubtful; see the notes after them."], "phases": {"polar orthorhombic (Pca2₁)": {"mean_static_permittivity": {"r²SCAN+rVV10": 28.4, "r²SCAN": 30.9, "PBEsol": 30.0, "LDA": 27.2}, "static_permittivity_normal_to_the_film": {"r²SCAN+rVV10": 29.0, "r²SCAN": 33.0, "PBEsol": 29.9, "LDA": 27.0}, "static_permittivity_11_22_33": {"r²SCAN+rVV10": [22.4, 33.7, 29.0], "r²SCAN": [22.4, 37.4, 33.0], "PBEsol": [24.0, 36.0, 29.9], "LDA": [23.0, 31.7, 27.0]}, "mean_optical_permittivity": {"r²SCAN+rVV10": 4.91, "r²SCAN": 4.86, "PBEsol": 5.35, "LDA": 5.37}, "e33_C_per_m2": {"r²SCAN+rVV10": -2.5, "r²SCAN": -3.13, "PBEsol": -2.34, "LDA": -2.34}, "e31_C_per_m2": {"r²SCAN+rVV10": -3.89, "r²SCAN": -5.94, "PBEsol": -3.61, "LDA": -2.65}, "e32_C_per_m2": {"r²SCAN+rVV10": -2.31, "r²SCAN": -3.21, "PBEsol": -2.17, "LDA": -1.86}, "e15_C_per_m2": {"r²SCAN+rVV10": -0.67, "r²SCAN": -0.96, "PBEsol": -0.65, "LDA": -0.48}, "e24_C_per_m2": {"r²SCAN+rVV10": 0.38, "r²SCAN": 0.12, "PBEsol": 0.43, "LDA": 0.56}, "d33f_pm_per_V": {"r²SCAN+rVV10": -7.72, "r²SCAN": -14.55, "PBEsol": -7.45, "LDA": -7.24}, "C11_C22_C33_GPa": {"r²SCAN+rVV10": [179, 344, 333], "r²SCAN": [0, 297, 307], "PBEsol": [191, 335, 323], "LDA": [276, 365, 335]}, "C23_C13_C12_GPa": {"r²SCAN+rVV10": [103, 48, 48], "r²SCAN": [70, -25, -39], "PBEsol": [104, 57, 57], "LDA": [117, 87, 96]}, "C44_C55_C66_GPa": {"r²SCAN+rVV10": [80, 58, 94], "r²SCAN": [73, 22, 79], "PBEsol": [75, 55, 90], "LDA": [82, 72, 104]}, "gap_eV": {"r²SCAN+rVV10": 4.16, "r²SCAN": 4.21, "PBEsol": 3.66, "LDA": 3.62, "HSE06": 5.29}, "lattice_constants_A": {"r²SCAN+rVV10": [5.378, 5.18, 5.041], "r²SCAN": [5.397, 5.191, 5.066], "PBEsol": [5.368, 5.173, 5.032], "LDA": [5.32, 5.135, 4.982]}, "what_explains_them_in_r²SCAN+rVV10": {"angles_deg": [89.4, 89.8, 90.0], "volume_per_cation_site_A3": 35.11, "density_g_per_cm3": 8.041, "by_element": {"La": {"coordination": 6.8, "bond_A": 2.394, "bader_charge_e": 2.16, "mean_born_charge_e": 4.31, "shift_against_O_pm_per_MV_per_cm": 1.2, "shift_against_O_pm_per_percent_of_strain": -2.6}, "Hf": {"coordination": 6.4, "bond_A": 2.137, "bader_charge_e": 2.73, "mean_born_charge_e": 5.26, "shift_against_O_pm_per_MV_per_cm": 1.04, "shift_against_O_pm_per_percent_of_strain": -1.64}, "Zr": {"coordination": 6.6, "bond_A": 2.158, "bader_charge_e": 2.69, "mean_born_charge_e": 5.35, "shift_against_O_pm_per_MV_per_cm": 1.05, "shift_against_O_pm_per_percent_of_strain": -1.58}, "Ta": {"coordination": 6.1, "bond_A": 2.038, "bader_charge_e": 3.02, "mean_born_charge_e": 6.22, "shift_against_O_pm_per_MV_per_cm": 0.99, "shift_against_O_pm_per_percent_of_strain": -1.6}, "O": {"coordination": 3.2, "bond_A": 2.145, "bader_charge_e": -1.35, "mean_born_charge_e": -2.65}}, "mean_stress_in_the_plane_GPa": 7.5, "anions'_mean_polar_shift_A": 0.249, "effective_polar_frequency_per_cm": 266, "ions'_part_of_the_permittivity_33": {"linear": 24.2, "between fields of ±1 MV/cm": 24.2}, "with_the_ions_clamped": {"e33_C_per_m2": 0.59, "C33_GPa": 414}, "ions'_part_of_e33_C_per_m2": {"linear": -3.08, "between strains of ±0.5%": -3.09}}, "second_code": {"method": "VASP 6.6.1, in r²SCAN+rVV10 at 600 eV on a shifted 2×2×2 k-mesh, from its own forces, stresses and Berry phases at our DFT code's structure, with the ions free only along our DFT code's patterns of shifts", "ions'_part_of_the_permittivity_33": {"our DFT code": 24.19, "VASP": 23.71}, "e33_C_per_m2": {"our DFT code": -2.5, "VASP": -2.5}, "C33_GPa": {"our DFT code": 333, "VASP": 334}}}, "tetragonal (P4₂/nmc)": {"orientation": "It has its fourfold axis in the film's plane.", "mean_static_permittivity": {"r²SCAN+rVV10": 19.8, "LDA": 19.9}, "static_permittivity_normal_to_the_film": {"r²SCAN+rVV10": 21.6, "LDA": 22.3}, "static_permittivity's_principal_values": {"r²SCAN+rVV10": [14.4, 22.2, 22.7], "LDA": [14.7, 21.0, 24.1]}, "mean_optical_permittivity": {"r²SCAN+rVV10": 4.68, "LDA": 5.09}, "gap_eV": {"r²SCAN+rVV10": 4.48, "LDA": 3.91, "HSE06": 5.62}, "lattice_constants_A": {"r²SCAN+rVV10": [5.378, 5.18, 5.155], "LDA": [5.32, 5.135, 5.11]}, "share_of_Hf_and_Zr_with_eight_bonds_of_those_that_vacancies_allow": {"r²SCAN+rVV10": 0.0, "LDA": 0.0}, "no_value": {"r²SCAN": "It distorted past our own limits for counting it as that phase. It ended 0.43 Å rms from the pure tetragonal phase, with 6 atoms over 0.7 Å from its sites, and 26% of the way to the antipolar phase.", "PBEsol": "It distorted past our own limits for counting it as that phase. It ended 0.43 Å rms from the pure tetragonal phase, with 6 atoms over 0.7 Å from its sites, and 26% of the way to the antipolar phase."}, "what_explains_them_in_r²SCAN+rVV10": {"angles_deg": [90.3, 98.0, 90.0], "volume_per_cation_site_A3": 35.55, "density_g_per_cm3": 7.94, "by_element": {"La": {"coordination": 6.9, "bond_A": 2.379, "bader_charge_e": 2.16, "mean_born_charge_e": 4.29, "shift_against_O_pm_per_MV_per_cm": 0.67}, "Hf": {"coordination": 6.4, "bond_A": 2.118, "bader_charge_e": 2.72, "mean_born_charge_e": 5.14, "shift_against_O_pm_per_MV_per_cm": 0.69}, "Zr": {"coordination": 6.3, "bond_A": 2.129, "bader_charge_e": 2.68, "mean_born_charge_e": 5.19, "shift_against_O_pm_per_MV_per_cm": 0.71}, "Ta": {"coordination": 5.6, "bond_A": 1.988, "bader_charge_e": 3.01, "mean_born_charge_e": 6.07, "shift_against_O_pm_per_MV_per_cm": 0.68}, "O": {"coordination": 3.1, "bond_A": 2.122, "bader_charge_e": -1.34, "mean_born_charge_e": -2.58}}, "mean_stress_in_the_plane_GPa": -0.1, "anions'_mean_tetragonal_shift_along_a_b_c_A": [0.4, 0.05, 0.03], "effective_polar_frequency_per_cm": 323, "ions'_part_of_the_permittivity_33": {"linear": 16.8, "between fields of ±1 MV/cm": 16.8}}}, "monoclinic (P2₁/c)": {"orientation": "It has its long axis (when stress-free) in the film's plane and its twofold axis in the film's plane.", "mean_static_permittivity": {"r²SCAN+rVV10": 20.7, "r²SCAN": 21.4, "PBEsol": 21.2, "LDA": 20.0}, "static_permittivity_normal_to_the_film": {"r²SCAN+rVV10": 24.1, "r²SCAN": 24.8, "PBEsol": 24.5, "LDA": 23.1}, "static_permittivity's_principal_values": {"r²SCAN+rVV10": [16.7, 20.7, 24.8], "r²SCAN": [17.1, 21.3, 25.8], "PBEsol": [17.4, 21.3, 24.8], "LDA": [16.5, 20.1, 23.3]}, "mean_optical_permittivity": {"r²SCAN+rVV10": 4.74, "r²SCAN": 4.72, "PBEsol": 5.15, "LDA": 5.16}, "gap_eV": {"r²SCAN+rVV10": 4.05, "r²SCAN": 4.08, "PBEsol": 3.54, "LDA": 3.5, "HSE06": 5.16}, "lattice_constants_A": {"r²SCAN+rVV10": [5.378, 5.18, 5.164], "r²SCAN": [5.397, 5.191, 5.177], "PBEsol": [5.368, 5.173, 5.161], "LDA": [5.32, 5.135, 5.121]}, "what_explains_them_in_r²SCAN+rVV10": {"angles_deg": [90.6, 99.0, 90.0], "volume_per_cation_site_A3": 35.52, "density_g_per_cm3": 7.947, "by_element": {"La": {"coordination": 6.6, "bond_A": 2.354, "bader_charge_e": 2.15, "mean_born_charge_e": 4.32, "shift_against_O_pm_per_MV_per_cm": 0.78}, "Hf": {"coordination": 6.5, "bond_A": 2.125, "bader_charge_e": 2.72, "mean_born_charge_e": 5.21, "shift_against_O_pm_per_MV_per_cm": 0.72}, "Zr": {"coordination": 6.6, "bond_A": 2.141, "bader_charge_e": 2.68, "mean_born_charge_e": 5.27, "shift_against_O_pm_per_MV_per_cm": 0.76}, "Ta": {"coordination": 6.3, "bond_A": 2.035, "bader_charge_e": 3.03, "mean_born_charge_e": 6.3, "shift_against_O_pm_per_MV_per_cm": 0.97}, "O": {"coordination": 3.3, "bond_A": 2.134, "bader_charge_e": -1.34, "mean_born_charge_e": -2.63}}, "mean_stress_in_the_plane_GPa": 0.1, "effective_polar_frequency_per_cm": 321, "ions'_part_of_the_permittivity_33": {"linear": 19.2, "between fields of ±1 MV/cm": 19.3}}}}, "changes": {"from": "Hf0.5Zr0.5O2 with La on 6.25% of the cation sites and Ta on 6.25% of the cation sites, as a (001) film at 0% biaxial strain", "the polar phase's static permittivity normal to the film": {"r²SCAN+rVV10": 3.0, "r²SCAN": 6.0, "PBEsol": 3.0, "LDA": 1.8, "methods_agree_on_the_sign": "yes"}, "the polar phase's e33, in C/m²": {"r²SCAN+rVV10": -0.81, "r²SCAN": -1.58, "PBEsol": -0.77, "LDA": -0.59, "methods_agree_on_the_sign": "yes"}, "the polar phase's d33 with its plane clamped, in pm/V": {"r²SCAN+rVV10": -2.98, "r²SCAN": -10.25, "PBEsol": -2.93, "LDA": -2.33, "methods_agree_on_the_sign": "yes"}, "the tetragonal phase's static permittivity normal to the film, with its fourfold axis in the film's plane": {"r²SCAN+rVV10": -47.1, "LDA": -30.0, "methods_agree_on_the_sign": "yes", "note": "In at least one method the other case's tetragonal cell is far from its pure phase."}}, "r²SCAN+rVV10_structure_of_the_polar_phase": {"cell_A": [[10.755, 0.0, 0.0], [0.0, 10.36, 0.0], [0.035, 0.103, 10.082]], "fractional_positions": {"La": "0.9940 0.9989 0.9984; 0.4937 0.5025 0.5014", "Hf": "0.9837 0.9920 0.4977; 0.0129 0.7556 0.2506; 0.9850 0.4920 0.4999; 0.0182 0.2566 0.7424; 0.7337 0.7634 0.5043; 0.7341 0.2514 0.4965; 0.5122 0.7605 0.7551; 0.5170 0.7598 0.2460; 0.4852 0.4937 0.9986; 0.5121 0.2552 0.7517; 0.2639 0.9907 0.2493; 0.2333 0.7504 0.9966; 0.2293 0.7590 0.4963; 0.2336 0.2584 0.0015", "Zr": "0.0129 0.7534 0.7461; 0.9876 0.4919 0.0004; 0.0179 0.2597 0.2556; 0.7633 0.9943 0.7503; 0.7629 0.9905 0.2519; 0.7379 0.7577 0.0042; 0.7662 0.4923 0.2488; 0.7293 0.2583 0.0008; 0.4838 0.9929 0.0005; 0.4865 0.9929 0.5041; 0.2639 0.9876 0.7504; 0.2624 0.4893 0.7510; 0.2650 0.4955 0.2494; 0.2383 0.2554 0.5009", "Ta": "0.7675 0.4922 0.7511; 0.5123 0.2562 0.2504", "O": "0.8565 0.8503 0.8669; 0.8862 0.8592 0.6226; 0.8615 0.8602 0.3776; 0.8762 0.8443 0.1318; 0.9282 0.5849 0.8169; 0.8125 0.5904 0.5832; 0.9282 0.5938 0.3275; 0.8178 0.5893 0.0737; 0.8498 0.3670 0.8749; 0.8932 0.3636 0.6291; 0.8602 0.3605 0.3800; 0.8911 0.3615 0.1274; 0.9172 0.1057 0.8052; 0.8166 0.0912 0.5646; 0.9313 0.0933 0.3218; 0.8044 0.1001 0.0819; 0.6112 0.8831 0.8773; 0.6378 0.9064 0.6241; 0.6111 0.8868 0.3764; 0.6365 0.8926 0.1251; 0.6852 0.6387 0.8248; 0.5759 0.6834 0.5861; 0.6755 0.6477 0.3362; 0.5703 0.6564 0.0744; 0.6065 0.3909 0.8726; 0.6567 0.3828 0.6350; 0.6139 0.3709 0.3636; 0.6353 0.3904 0.1240; 0.6700 0.1503 0.8341; 0.5656 0.1621 0.5752; 0.6734 0.1510 0.3249; 0.5577 0.1616 0.0845; 0.3629 0.8565 0.8797; 0.3897 0.8612 0.6308; 0.3590 0.8660 0.3791; 0.3930 0.8618 0.1282; 0.4333 0.5935 0.8217; 0.3056 0.6034 0.5830; 0.4209 0.6043 0.3053; 0.3185 0.5884 0.0655; 0.3608 0.3609 0.8806; 0.3784 0.3455 0.6326; 0.3625 0.3494 0.3654; 0.3960 0.3549 0.1274; 0.4271 0.0930 0.8249; 0.3182 0.0887 0.5722; 0.4345 0.1021 0.3200; 0.3139 0.0904 0.0734; 0.1231 0.8740 0.8640; 0.1357 0.8907 0.6194; 0.1064 0.8910 0.3722; 0.1499 0.8761 0.1317; 0.1730 0.6426 0.8313; 0.0611 0.6580 0.5708; 0.1764 0.6558 0.3265; 0.0637 0.6572 0.0745; 0.1075 0.3815 0.8754; 0.1374 0.3913 0.6238; 0.1126 0.3927 0.3774; 0.1437 0.4014 0.1229; 0.1743 0.1470 0.8326; 0.0691 0.1560 0.5727; 0.1829 0.1522 0.3272; 0.0756 0.1785 0.0857"}}, "notes_on_the_results": {"doubts": ["The polar phase's softest strain has a modulus of 54 GPa in r²SCAN+rVV10, 16 GPa in r²SCAN, 51 GPa in PBEsol and 67 GPa in LDA, so the constants d that involve it are uncertain.", "In every method the tetragonal cell has distorted with the cell's own period, and only 0% of the Hf and Zr that could have eight bonds keep them. That can halve its permittivity."]}, "run_times": ["one phase's search with PET-MAD, and its r²SCAN+rVV10 relaxations in our DFT code, 6 runs (96 atoms): 169 to 1,197 s each on 8 vCPUs (AMD EPYC).", "one phase's r²SCAN+rVV10 relaxations in our DFT code as a clamped film, with starts and steps from PET-MAD, 3 runs (96 atoms): 149 to 284 s each on 8 vCPUs (AMD EPYC, Intel Xeon).", "r²SCAN+rVV10 relaxations and responses to fields and strains, for 3 phases, in our DFT code (96 atoms): 5,259 s on 16 vCPUs (Intel Xeon).", "the phases relaxed again in r²SCAN, in our DFT code, with steps from PET-MAD (96 atoms): 210 s on 8 vCPUs (AMD EPYC).", "r²SCAN relaxations and responses to fields and strains, for 2 phases, in our DFT code (96 atoms): 2,431 s on 16 vCPUs (Intel Xeon).", "the phases relaxed again in PBEsol, in our DFT code, with steps from PET-MAD (96 atoms): 286 s on 8 vCPUs (Intel Xeon).", "PBEsol relaxations and responses to fields and strains, for 2 phases, in our DFT code (96 atoms): 2,082 s on 16 vCPUs (Intel Xeon).", "the phases relaxed again in LDA, in our DFT code, with steps from PET-MAD (96 atoms): 241 s on 8 vCPUs (Intel Xeon).", "LDA relaxations and responses to fields and strains, for 3 phases, in our DFT code (96 atoms): 1,380 s on 16 vCPUs (AMD EPYC).", "HSE06 single points in our DFT code, with a search for lower electronic states (96 atoms): 32 s on one H100."]}